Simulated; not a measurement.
{"formula": "Ag2F", "space_group": "P-3m1", "property": "dilute substitutional solute", "of": {"solute": "Si"}, "method": {"name": "r²SCAN supercell, relaxed in a fixed cell and corrected for its strain", "program": "dft", "known_error": "In pure non-magnetic metals, plain r²SCAN missed 22 measured heats of solution by 0.13 eV on average and up to 0.5, 32 changes of volume by 0.6 Å³ and up to 3.8, with transition metals' the worst, and 18 bindings with a vacancy by 0.07 eV and up to 0.2, and all three heats at saturation were 0.3 to 0.7 eV too high; no compound was checked."}, "notes": ["One atom of Si took the place of one of Ag or F in a supercell of 48 atoms that repeats every 9.8 Å, and the atoms were relaxed in the fixed cell. Each of two unlike sites was calculated."], "structure": {"cell": {"a": 2.995, "c": 5.723}, "sites": [["Ag", "2d", "1/3", "2/3", 0.3068], ["F", "1a", 0, 0, 0]], "relaxed_in": "r²SCAN", "starting_structure": "a measured one from the Crystallography Open Database"}, "values": {"replaces": "Ag", "heat_of_solution_from_its_element_eV": -1.01, "chemical_potential_of_the_replaced_atom_for_that_heat_from_its_element_eV": -0.2, "heat_of_solution_at_saturation_eV": 6.12, "change_of_volume_Å3_per_solute_atom": 13.2}, "ground_state": {"method": "r²SCAN", "program": "dft", "energy_above_hull_meV_per_atom": 0, "magnetic_order": "none"}, "notes_on_the_results": {"notes": ["Its heat of solution on Ag is −1.01 eV, counted from Si (space group Fd-3m), so dissolving it gives off heat. That is for the growth of the host that favours the solute most, with a chemical potential, counted from the element at 0 K, of −0.20 eV for Ag, in equilibrium with solid Ag₅F₄ from our own calculations. The heat would be 2.22 eV on F, in the growth that favours each. So those differences needn't be site preferences. The Si prefers the site of Ag to that of F by 3.63 eV where the host is grown poorest in Ag, and the site of Ag to that of F by 3.04 eV where it is poorest in F. At saturation the heat on Ag is 6.12 eV, with chemical potentials, counted from the elements at 0 K, of −6.93 eV for Si and 0.00 eV for Ag, in equilibrium with elemental Ag and solid Ag₂SiF₆ from Alexandria. That heat depends on how stable solid Ag₂SiF₆ really is, for which only a predicted structure was used. The higher the heat at saturation, the less dissolves.", "With the Si on Ag, relaxing moves the nearest atoms: 3 F by 0.72 Å inwards on average; 3 Ag by 0.18 Å inwards. The Si ends 0.13 Å off the site, and as nearest neighbours has 3 F at 1.67 Å and 3 Ag at 2.68 to 2.74 Å. By the cell's stress and the host's bulk modulus, each atom of Si would swell the crystal by 13.2 Å³, or 89% of a mean atom's volume. For the fixed cell's strain, 0.05 eV has been taken off its energy there. For a large misfit, larger cells changed the heats by up to 0.2 eV in our three tests, and may change them by more. This state has no moments, and no run started with one on the solute.", "On F the Si would change the volume by +9.6 Å³, and has 6 Ag at 2.52 Å.", "No site between the atoms was calculated. Each cell was relaxed again after the Si had been pushed 0.3 Å off its place, so that no symmetry could hold it. That gained no more than 0.02 eV. A lower form may still have been missed. Zero-point motion and the entropy of vibrations are left out."]}, "run_times": {"this_property": ["Choice of a supercell: 3 s on 16 vCPUs (AMD EPYC).", "r²SCAN single point, 3 runs (3 atoms, 3,456 k-points): 20 to 23 s each on 4 vCPUs (AMD EPYC), summing to 65 s.", "r²SCAN single point, 4 runs (48 atoms): from 53 s (3×3×3 k-mesh, spin-polarised) to 2.4 min (6×6×6 k-mesh) on 16 vCPUs (AMD EPYC), summing to 5.8 min.", "r²SCAN relaxation in a fixed cell, 6 runs (48 atoms, 3×3×3 k-mesh): from 22 s (4 steps) to 79 s (11 steps) on 16 vCPUs (AMD EPYC), summing to 5.7 min.", "Together these used 3.1 vCPU-hours.", "Its runs, timed or not, include those on the perfect crystal, but not any shared ones behind its elements' energies and its competing phases."]}}